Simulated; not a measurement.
{"step": "Mo(PF3)5* → Mo(PF3)4* + PF3*", "face": "Mo₅Si₃(110)", "about": "Part of a network of reactions for the thermal atomic layer deposition of Mo5Si3 on itself. The slab was cut from the crystal at rev-vdW-DF2's lattice (a = 9.661, c = 4.905 Å), and is 6.8 Å thick, with its lowest 39% of atoms held and Si outermost. In rev-vdW-DF2 it had the lowest surface energy of 18 endings of 3 low-index faces that aren't polar, each in its smallest cell, at chemical potentials midway between those of the film's equilibria with its two neighbouring solids. In rev-vdW-DF2's tests of this slab with Cl, CO and an adatom, a finer k-mesh than the energies' moved an energy of adsorption by up to 0.01 eV (0.7%), a wider cell (where the site was the same) by 0.010 eV (0.5%), and more held layers by 0.11 eV (5.8%), where the percentages are of those energies' mean size.", "method": "Plane-wave PAW DFT in our DFT code. rev-vdW-DF2 made the structures and vibrations, from starts that learned potentials proposed, and r²SCAN+rVV10, optB88-vdW and RPBE are single points on those structures. optB88-vdW is close kin to rev-vdW-DF2, so their agreement shows little, and RPBE has no dispersion, so it binds large fragments too weakly. A star marks what is adsorbed. Each fragment is alone in its cell on a clean face, where a film that grows is crowded and rough. Energies are electronic, with no zero-point energy unless they say so. The slab is Mo50Si40, with its lowest 35 atoms held, in a cell of 1.68 nm² by 25 Å, with a dipole correction. Its k-mesh is 2×2 shifted for structures and 3×3 shifted for energies, which are extrapolated from a Gaussian smearing of 0.2 eV. Each energy had a search for lower electronic states. rev-vdW-DF2's also tested for a magnet, and the other methods have spin only where it found one. Wavenumbers are with the slab held still, so by the reduced mass the stretch of a bond to one of its atoms is too low, by up to about half where that atom is much the lighter. Reactants and products are each at their lowest found, and apart, from runs that aren't among those timed here. Atoms count as bonded within 1.22 times the sum of their covalent radii plus 0.1 Å, and hollows of different stacking aren't told apart.", "search": "The learned potential PET-MAD began 18 scans and 40 guesses with the bonds half made, and refined the lowest, which it also tried at 24 other places. Another learned potential climbed from 32 copies of the lowest tops. DFT tried 2 of the lowest paths, and a lower one may exist. Moves between sites and conformers are taken to be faster than the step. One calculator jumped between all these structures, which is the likely cause of any warning on its trajectory's energy.", "known_errors": ["Against 15 barriers of small molecules on Ru, Rh, Ir and NiAl, derived from measurements (three are those of functionals that match molecular beams, one of them RPBE), the mean absolute error was 0.41 eV (46% of the mean size) in rev-vdW-DF2, 0.50 (55%) in r²SCAN+rVV10, 0.35 (39%) in optB88-vdW and 0.16 (18%) in RPBE. On average rev-vdW-DF2 put the 7 from the gas 0.56 eV (77%) too low, the 5 splittings on the surface 0.29 eV (31%) too low and the 3 recombinations 0.28 eV (22%) too high. In rev-vdW-DF2, 29 differences between them of over 0.2 eV (0.87 on average) were 58% off, and 86% had the right sign. So rev-vdW-DF2 missed our pass mark (0.2 eV and 25%, with differences under 50% off and 85% right in sign). RPBE met it. Trends between faces are barely tested. No measured case had a halogen, a precursor or a large ligand, or was on Mo or a silicide.", "In all 26 whole reactions that were checked against tabulated enthalpies (of metal halides, carbonyls and RuO₄), all four methods put the way from the gaseous precursor to the film too far uphill, by a mean 1.6 to 1.9 eV a molecule (47% to 57% of the mean size). Their spread doesn't show this error, and how it's shared among the steps is unknown.", "A random 162 steps were searched again on PET-MAD alone, about three times as hard and from another seed. In rev-vdW-DF2 its top was over 0.1 eV lower (about 14% of a typical barrier) in 24, and that much higher in 11. Only 10 of the lower ones were converged saddles that lead to the products, and those were at most 0.5 eV lower.", "As a test of the program alone, VASP made r²SCAN+rVV10 single points on the same structures for 1099 steps of smaller fragments without spin. Its barriers differed from our DFT code's by a mean 0.004 eV (0.6% of their mean size), and by at most 0.03."], "outcome": "The top is a saddle that was converged on DFT's forces, with a negative curvature along its mode. DFT relaxations from its two sides gave the structures before and after it. Those could stop at 0.05 eV/Å, so either may be a shelf and no true minimum.", "top_above_the_reactants_eV": {"rev-vdW-DF2": 0.54, "r²SCAN+rVV10": 0.62, "optB88-vdW": 0.52, "RPBE": 0.63, "range": "0.11 eV, 19% of their mean size (0.10 eV without RPBE)"}, "reaction_energy_eV": {"rev-vdW-DF2": -1.25, "r²SCAN+rVV10": -1.2, "optB88-vdW": -1.19, "RPBE": -1.26, "range": "0.07 eV, 6% of their mean size (0.06 eV without RPBE)", "signs": "agree"}, "rates": {"about": "By transition-state theory, at kT/h over the highest in free energy of the top and the two sides, with no tunnelling, diffusion or count of equivalent paths. Where two fragments meet, a constant is per site, and is to be multiplied by both coverages. The adsorbate's atoms vibrate harmonically on a rigid slab, with imaginary modes and those under 50 cm⁻¹ raised to that, which understates the entropy of what is loosely bound.", "°C": [200, 300, 400], "forward": {"rev-vdW-DF2_zero_point_change_to_the_top_eV": -0.04, "rev-vdW-DF2_prefactor_over_the_top_at_300_°C_per_s": "7.5e+12", "log10_rate_constant_per_s": {"rev-vdW-DF2": [7.5, 8.5, 9.1], "r²SCAN+rVV10": [6.6, 7.8, 8.6], "optB88-vdW": [7.7, 8.7, 9.3], "RPBE": [6.5, 7.7, 8.5], "range": [1.2, 1.0, 0.8], "range_without_RPBE": [1.1, 0.9, 0.7]}}, "backward": {"rev-vdW-DF2_zero_point_change_to_the_top_eV": -0.01, "rev-vdW-DF2_prefactor_over_the_top_at_300_°C_per_s": "1.4e+12", "log10_rate_constant_per_s": {"rev-vdW-DF2": [-6.8, -3.5, -1.1], "r²SCAN+rVV10": [-7.1, -3.8, -1.4], "optB88-vdW": [-6.0, -2.8, -0.6], "RPBE": [-7.9, -4.4, -1.9], "range": [1.9, 1.6, 1.3], "range_without_RPBE": [1.1, 1.0, 0.8]}}}, "in_rev-vdW-DF2": {"apart": {"Mo(PF3)5*": "Mo to 2 Si", "Mo(PF3)4*": "Mo to 1 Mo and 2 Si", "PF3*": "P to 1 Mo"}, "along_the_path": {"before": {"eV_against_the_top_on_the_structures_mesh": -0.52, "parting_Mo1–P7_Å": 2.4, "bonded": "Mo to 2 Si"}, "top": {"eV_against_the_top_on_the_structures_mesh": 0.0, "parting_Mo1–P7_Å": 3.09, "bonded": "Mo to 2 Si"}, "after": {"eV_against_the_top_on_the_structures_mesh": -0.83, "parting_Mo1–P7_Å": 6.26, "bonded": "Mo to 1 Mo and 2 Si"}}, "at_the_top": {"bonds_to_the_slab_Å": {"Mo1–Si(s)": [2.7, 2.79]}, "own_bonds_Å": {"Mo1–P3": 2.29, "F2–P3": 1.58, "P3–F4": 1.59, "P3–F5": 1.59, "Mo1–P7": 3.09, "F6–P7": 1.59, "P7–F8": 1.59, "P7–F9": 1.61, "Mo1–P11": 2.39, "F10–P11": 1.58, "P11–F12": 1.59, "P11–F13": 1.58, "Mo1–P15": 2.36, "F14–P15": 1.58, "P15–F16": 1.58, "P15–F17": 1.58, "Mo1–P19": 2.38, "F18–P19": 1.57, "P19–F20": 1.57, "P19–F21": 1.58}, "bader_charge_e": -0.27, "bader_charges_e": {"Mo1": 0.58, "F2": -0.79, "P3": 2.2, "F4": -0.81, "F5": -0.81, "F6": -0.79, "P7": 2.26, "F8": -0.79, "F9": -0.82, "F10": -0.82, "P11": 2.19, "F12": -0.79, "F13": -0.81, "F14": -0.82, "P15": 2.22, "F16": -0.79, "F17": -0.8, "F18": -0.78, "P19": 2.27, "F20": -0.78, "F21": -0.79}, "work_function_eV": {"clean": 4.94, "with_it": 5.27}, "largest_move_of_a_slab_atom_Å": 0.08, "wavenumbers_cm-1": "81i 19 24 30 42 49 56 57 65 67 69 78 83 84 93 98 102 114 123 127 143 172 182 187 193 197 205 213 215 221 278 299 310 319 332 339 347 354 367 373 380 387 389 451 471 480 485 501 698 768 775 777 780 790 793 798 800 804 810 822 837 851 867", "structure_Å": "Mo1 0.00 0.00 2.39; F2 -2.48 0.59 4.59; P3 -2.18 0.20 3.09; F4 -3.13 1.31 2.47; F5 -3.19 -1.02 3.03; F6 3.37 -1.60 2.84; P7 3.09 -0.10 2.41; F8 3.36 0.62 3.80; F9 4.57 0.18 1.85; F10 -1.36 -3.19 1.91; P11 -0.16 -2.38 2.54; F12 -0.40 -2.92 4.01; F13 1.02 -3.39 2.21; F14 -0.72 3.40 2.03; P15 0.06 2.31 2.87; F16 -0.53 2.75 4.27; F17 1.45 3.07 2.99; F18 -0.45 -0.70 5.71; P19 0.64 -0.25 4.67; F20 1.19 0.98 5.49; F21 1.74 -1.30 5.08; Si(s) -1.55 -0.03 0.07; Si(s) 0.62 1.17 0.04"}}, "notes": ["Whatever has over nine atoms other than H is in a wider cell than the rest. Each energy is taken against its own cell's clean slab."], "run_times": ["a search for a fragment's poses with the learned potential PET-MAD (111 atoms): 1,656 s on 16 vCPUs (AMD EPYC).", "a search for a step's saddles with the learned potential PET-MAD (111 atoms): 1,966 s on 16 vCPUs (AMD EPYC).", "rev-vdW-DF2 search for a saddle and its ends in our DFT code, with the learned potential PET-MAD choosing the steps (111 atoms): 1,609 s on 16 vCPUs (AMD EPYC).", "rev-vdW-DF2 relaxation of a slab in our DFT code (90 atoms): 49 s on 16 vCPUs (AMD EPYC).", "rev-vdW-DF2 single point on a slab in our DFT code, with a search for lower electronic states, 3 runs (90 to 111 atoms): 79 to 846 s each on 16 vCPUs (AMD EPYC, Intel Xeon).", "r²SCAN+rVV10 single point on a slab in our DFT code, with a search for lower electronic states, 2 runs (90 to 111 atoms): 182 to 562 s each on 16 vCPUs (AMD EPYC, Intel Xeon).", "optB88-vdW single point on a slab in our DFT code, with a search for lower electronic states, 2 runs (90 to 111 atoms): 232 to 248 s each on 16 vCPUs (Intel Xeon).", "RPBE single point on a slab in our DFT code, with a search for lower electronic states, 2 runs (90 to 111 atoms): 49 to 86 s each on 16 vCPUs (AMD EPYC).", "searches for saddles and their ends with a learned potential, and not DFT (111 atoms): 13 s on one shared H100.", "rev-vdW-DF2 force constants of an adsorbate by finite differences in our DFT code, 4 runs (111 atoms): 703 to 1,555 s each on 16 vCPUs (AMD EPYC, Intel Xeon)."]}